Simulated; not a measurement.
{"formula": "Y2RhIrGa", "space_group": "Imm2", "property": "electric field gradients and quadrupole couplings", "method": {"name": "r²SCAN", "program": "dft", "known_error": "These runs use's own PAW data, which differ from the ground state's."}, "notes": ["The gradients are for atoms at rest. Vzz is the tensor's principal value of largest size. A coupling is the size of eQVzz/h, for the isotope's tabulated quadrupole moment Q (Stone, IAEA, INDC(NDS)-0833, 2021).", "Spin–orbit coupling is left out, which can move the gradients at and beside Ir. In our tests it moved some heavy elements' by next to nothing, and Bi's in Bi₂Se₃ by over half."], "caution": "Some of these results are doubtful; see the notes after them.", "structure": {"cell": {"a": 4.121, "b": 8.359, "c": 5.814}, "sites": [["Y", "4d", 0, 0.3006, 0], ["Rh", "2a", 0, 0, 0.2542], ["Ir", "2a", 0, 0, 0.7362], ["Ga", "2b", 0, 0.5, 0.496]], "relaxed_in": "r²SCAN", "starting_structure": "a calculated one from the Open Quantum Materials Database"}, "values": {"sites": {"Y": {"Vzz_1e21_V_per_m2": -6.35, "asymmetry": 0.48}, "Rh": {"Vzz_1e21_V_per_m2": -15.9, "asymmetry": 0.82}, "Ir": {"Vzz_1e21_V_per_m2": -34.6, "asymmetry": 0.87, "Vzz_axis": "along c (towards a neighbouring Rh)", "isotope": "191Ir", "quadrupole_coupling_size_MHz": 682, "highest_NQR_line_MHz": 382}, "Ga": {"Vzz_1e21_V_per_m2": 12.6, "asymmetry": 0.58, "isotope": "69Ga", "quadrupole_coupling_size_MHz": 52.2, "highest_NQR_line_MHz": 27.5}}}, "ground_state": {"method": "r²SCAN", "program": "dft", "energy_above_hull_meV_per_atom": 0, "magnetic_order": "none"}, "notes_on_the_results": {"notes": ["By Löwdin's projections in the DFT code, Ir's d orbitals hold 8.15 electrons, and dxy + dx²−y² − (dxz + dyz)/2 − dz² is +0.08, with z along the axis of Vzz. These counts move charge from anions to cations, so they compare only between sites with like neighbours, and to about 0.03 electron. A positive imbalance makes Vzz more positive, but uneven p orbitals, which aren't counted, often outweigh it.", "The gradient at Ir is less sure than the known error says.", "At Y, Rh and Ga, a coarser mesh of k-points may change the gradient by up to a quarter, or by 0.04 × 10²¹ V/m² where it is small.", "Where the asymmetry is near 1, Vzz's sign and axis say little."]}, "run_times": {"this_property": ["r²SCAN single point with electric field gradients (5 atoms, 4,000 k-points): 2.1 min on 4 vCPUs (Intel Xeon).", "r²SCAN single point with electric field gradients on a coarser k-mesh as a check (5 atoms, 1,944 k-points): 47 s on 4 vCPUs (Intel Xeon).", "r²SCAN single point (5 atoms, 864 k-points): 33 s on 4 vCPUs (AMD EPYC).", "Together these used 14 vCPU-minutes."]}}